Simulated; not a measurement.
{"formula": "Cs3Dy3HfS8", "space_group": "R-3m", "property": "band gap", "method": {"name": "HSE06, without phonons or spin–orbit coupling, but for the values that name the coupling", "program": "our DFT code", "known_error": "In our tests on six semiconductors with 4f electrons in the core, HSE06's gap was narrower than the measured one, mostly an edge of absorption, by 0.35 eV on average and by up to 0.6."}, "notes": ["Real 4f levels can lie within the gap, and absorb light below it.", "The remaining notes are on the crystal's structure and ground state.", "Dy is calculated as trivalent, with its 4f electrons held in the core, so their moment and levels are left out. Its PAW file is pslibrary's, regenerated with an added f projector that was set by agreement with VASP.", "The ground state's values with spin–orbit coupling are our DFT code's without it, plus the changes that VASP finds in r²SCAN, since our DFT code can't add it with our PAW files that hold 4f electrons in the core."], "structure": {"cell": {"a": 7.89, "c": 24.452}, "sites": [["Cs", "9d", 0.5, 0, 0.5], ["Dy", "9e", 0.5, 0, 0], ["Hf", "3a", 0, 0, 0], ["S", "6c", 0, 0, 0.2727], ["S", "18h", 0.1574, 0.8426, 0.0586]], "relaxed_in": "r²SCAN+rVV10", "starting_structure": "a calculated one from the Alexandria database"}, "values": {"band_gap_eV": 2.73, "gap_type": "direct", "valence_top_at": "Γ", "conduction_bottom_at": "Γ", "least_direct_gap_eV": 2.73, "band_gap_with_spin_orbit_eV": 2.66, "least_direct_gap_with_spin_orbit_eV": 2.66}, "ground_state": {"method": "r²SCAN+rVV10", "program": "our DFT code", "energy_above_hull_meV_per_atom": 0, "band_gap_eV": 2.15, "band_gap_with_spin_orbit_eV": 2.09, "magnetic_order_without_4f_moments": "none"}, "notes_on_the_results": {"notes": ["The gap with spin–orbit coupling is HSE06's, less the 0.07 eV that the coupling takes from the gap in VASP's r²SCAN on this structure. That is only an estimate. The least direct gap with it is estimated in the same way. The coupling can't be added in our DFT code, since our PAW files with 4f electrons in the core are only scalar-relativistic."]}, "run_times": {"this_property": ["Our DFT code, HSE06 single point with band energies (15 atoms, 25 k-points, bands at 4 k-points): 2.2 min on 16 vCPUs (Intel Xeon)."]}}